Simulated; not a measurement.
{"material": "amorphous Hf₅₃Zr₃₄Ti₁₃ oxide", "family": "amorphous high-κ oxides", "design": {"base": "Hf", "second": "Ti", "second_percent": 13, "third": "Zr", "third_percent": 34, "fourth": null, "fourth_percent": 0, "nitrogen": 0}, "nominal_atomic_percent": {"Hf": 17.67, "O": 66.67, "Ti": 4.33, "Zr": 11.33}, "method": "One cell of this glass, which learned potentials quenched from the melt and DFT then relaxed. One cell's values scatter about the glass's. Springs kept the hot anions from pairing. So fast a quench leaves more disorder than a real glass has, and the composition may really crystallise or unmix. VASP then calculated the cells in r²SCAN+rVV10 at one k-point, without spin. A cell counts as relaxed if no force is over 0.15 eV/Å. A learned potential proposes how the ions follow a strain or a field, and directions in which it slides are pinned. That can leave one cell's modulus a fifth too high. The moduli are Voigt's averages, an upper bound. Neighbours are counted within 1.32 times the cation's usual distance to its three nearest anions, and their means are over the cations. The mean bond length averages each kind of bond's median. The formation energy is from the elements' crystals and molecules, whose runs had their own cutoff and k-meshes, with no correction. The electrons' responses are plain r²SCAN's. The spectrum is of independent electrons on a finer mesh, with the empty bands raised by HSE06's shift. Tauc's line is fitted where α is 30,000 to 200,000 per cm, and no gap is given where it ends well below the cells' lowest transitions. The index is at 633 nm, from ε∞ in a finite field, with that spectrum's dispersion.", "check_against_measurements": {"summary": "Against measurements on dense films and bulk glasses of oxides and oxynitrides, this method's mean error, and its root-mean-square error in a change, were: density 1% low and 5% (45 cases); Young's modulus 18% low and 21% (29 cases); index 1% high and 3% (34 cases); dielectric constant κ 3% low and 37% (76 cases); Tauc gap 13% low and 23% (31 cases, and 1 with no value). Over amorphous materials of all sorts, they were 1% high and 2% for 50 bond lengths, and 1% high and 13% for 53 coordination numbers. No formation energy or thermal conductivity was compared.", "properties": {"density": {"bar": "met", "least_change_taken_as_resolved": "12%"}, "Young's modulus": {"bar": "missed, with an error in a change of 21% (23% among films), against a bar of 11% and 64% for predicting no change", "least_change_taken_as_resolved": "26%"}, "refractive index": {"bar": "missed, with an error in a change of 4.1% among films, against a bar of 3.5% and 19% for predicting no change", "least_change_taken_as_resolved": "7%"}, "dielectric constant κ": {"bar": "missed, with an error in a change of 37% (45% among films), against a bar of 15% and 90% for predicting no change", "least_change_taken_as_resolved": "57%"}, "Tauc gap": {"bar": "missed, with an error in a change of 23%, against a bar of 9% and 39% for predicting no change", "least_change_taken_as_resolved": "26%"}, "mean bond length": {"bar": "missed, with an error in a change of 2.7% among films, against a bar of 2% and 22% for predicting no change", "least_change_taken_as_resolved": "4%"}, "mean coordination number": {"bar": "missed, with an error in a change of 13% (15% among films), against a bar of 10% and 69% for predicting no change", "least_change_taken_as_resolved": "17%"}}}, "known_limit": "In the comparison with measurements, five of nine films with much La or Zr had a calculated κ of 1.6 to 1.8 times the measured one, though two of LaLuO₃ had a third too little. So a rise in κ that comes from adding either may not be real.", "atoms_in_the_cell": {"Hf": 18, "O": 66, "Ti": 4, "Zr": 11}, "density_g_per_cm3": 7.18, "youngs_modulus_gpa": 123.5, "mean_coordination": 6.121, "mean_bond_length_angstrom": 2.082, "formation_energy_ev_per_atom": -3.65, "static_dielectric_constant": 18.377, "refractive_index": 2.11, "tauc_gap_ev": 4.522, "bulk_modulus_gpa": 122.051, "shear_modulus_gpa": 46.381, "electronic_dielectric_constant": 4.307, "hse06_gap_between_levels_at_gamma_ev": 4.802, "failures": [], "structure_from_the_learned_potential": {"cubic_cell_side_angstrom": 10.81, "positions_angstrom": {"Hf": [[7.086, 2.005, 8.124], [9.465, 9.701, 0.432], [1.667, 0.901, 4.022], [8.957, 1.398, 5.352], [1.682, 8.065, 9.188], [1.848, 9.179, 1.405], [6.879, 9.007, 8.605], [0.885, 7.856, 4.206], [10.097, 2.609, 2.696], [8.643, 4.65, 7.367], [3.388, 6.665, 6.081], [7.687, 2.112, 0.442], [5.459, 10.778, 6.148], [7.922, 7.689, 2.496], [9.38, 5.258, 4.278], [1.079, 5.494, 1.376], [9.621, 6.697, 9.798], [4.872, 7.985, 0.385]], "O": [[3.671, 10.654, 7.015], [8.106, 8.224, 6.992], [3.567, 4.571, 5.452], [5.288, 4.0, 3.168], [2.695, 4.655, 2.095], [9.555, 0.218, 6.813], [1.694, 3.694, 10.492], [1.586, 6.195, 5.172], [8.482, 2.919, 9.367], [8.623, 9.675, 2.332], [1.427, 9.743, 3.345], [1.456, 3.055, 4.71], [5.16, 5.999, 7.089], [3.058, 1.289, 9.663], [8.983, 3.253, 4.272], [0.389, 10.687, 1.008], [10.253, 4.884, 6.033], [0.434, 1.413, 9.599], [8.262, 0.343, 10.668], [10.208, 5.237, 0.222], [6.142, 9.083, 1.929], [3.038, 0.172, 1.187], [5.901, 1.129, 1.471], [4.271, 6.064, 10.467], [8.453, 2.718, 6.77], [8.839, 9.014, 9.287], [8.729, 7.661, 0.661], [6.057, 1.861, 9.846], [1.74, 6.303, 10.295], [7.97, 5.954, 8.884], [1.205, 7.317, 2.211], [1.2, 9.895, 8.19], [2.899, 2.731, 7.176], [2.864, 8.483, 5.078], [10.23, 5.031, 8.557], [7.871, 5.568, 2.889], [3.697, 8.328, 2.175], [5.548, 2.014, 6.683], [9.779, 2.65, 0.725], [6.591, 4.049, 7.924], [10.385, 1.032, 3.989], [4.859, 6.977, 4.67], [1.286, 2.166, 2.306], [2.55, 5.313, 7.807], [1.53, 0.457, 5.966], [6.705, 4.241, 0.454], [8.182, 1.65, 2.395], [5.5, 9.739, 10.08], [6.936, 8.2, 4.203], [0.392, 8.814, 5.879], [5.11, 10.129, 4.177], [0.347, 8.491, 10.746], [7.246, 0.513, 4.864], [3.518, 1.628, 3.832], [9.709, 7.273, 3.782], [5.652, 8.809, 6.895], [2.873, 7.986, 7.561], [4.426, 4.002, 9.153], [3.064, 8.724, 10.543], [6.183, 7.416, 9.693], [0.438, 2.87, 7.64], [5.899, 6.722, 1.815], [10.766, 7.485, 8.31], [6.844, 0.048, 7.734], [10.675, 4.629, 2.816], [7.84, 5.626, 5.762]], "Ti": [[2.267, 9.538, 6.51], [4.974, 8.449, 3.479], [6.308, 4.972, 2.13], [2.872, 4.951, 9.623]], "Zr": [[3.3, 3.571, 3.635], [1.602, 1.447, 0.427], [6.926, 0.04, 2.851], [6.056, 5.323, 9.556], [6.567, 7.191, 5.938], [9.886, 9.173, 7.355], [4.595, 3.812, 7.097], [1.364, 4.159, 6.348], [4.686, 0.599, 10.711], [10.474, 3.399, 9.689], [1.744, 1.276, 7.964]]}}, "structure_relaxed_by_dft": {"cubic_cell_side_angstrom": 10.811, "positions_angstrom": {"Hf": [[7.094, 2.0, 8.138], [9.46, 9.698, 0.427], [1.665, 0.891, 4.019], [8.962, 1.41, 5.356], [1.683, 8.068, 9.182], [1.844, 9.175, 1.395], [6.877, 9.0, 8.611], [0.889, 7.862, 4.201], [10.104, 2.617, 2.701], [8.64, 4.65, 7.363], [3.395, 6.664, 6.076], [7.687, 2.121, 0.453], [5.482, 10.779, 6.152], [7.93, 7.675, 2.496], [9.381, 5.26, 4.281], [1.08, 5.489, 1.37], [9.628, 6.702, 9.794], [4.873, 7.99, 0.385]], "O": [[3.679, 10.651, 6.997], [8.11, 8.226, 6.987], [3.562, 4.584, 5.454], [5.284, 4.007, 3.184], [2.702, 4.668, 2.1], [9.562, 0.235, 6.829], [1.69, 3.707, 10.519], [1.576, 6.201, 5.184], [8.483, 2.927, 9.374], [8.614, 9.672, 2.324], [1.429, 9.738, 3.341], [1.451, 3.059, 4.715], [5.169, 6.002, 7.087], [3.052, 1.288, 9.653], [8.985, 3.256, 4.274], [0.381, 10.683, 1.014], [10.246, 4.867, 6.036], [0.428, 1.413, 9.608], [8.267, 0.354, 10.664], [10.205, 5.238, 0.221], [6.132, 9.077, 1.925], [3.032, 0.168, 1.185], [5.913, 1.119, 1.466], [4.263, 6.073, 10.455], [8.446, 2.719, 6.773], [8.84, 9.003, 9.291], [8.731, 7.658, 0.661], [6.056, 1.87, 9.855], [1.726, 6.306, 10.289], [7.968, 5.96, 8.879], [1.212, 7.316, 2.206], [1.205, 9.895, 8.192], [2.897, 2.729, 7.167], [2.864, 8.48, 5.071], [10.231, 5.038, 8.556], [7.874, 5.561, 2.891], [3.693, 8.318, 2.168], [5.554, 2.0, 6.697], [9.773, 2.662, 0.734], [6.593, 4.043, 7.93], [10.396, 1.045, 3.999], [4.862, 6.981, 4.665], [1.293, 2.168, 2.309], [2.559, 5.316, 7.81], [1.533, 0.447, 5.961], [6.707, 4.239, 0.459], [8.182, 1.655, 2.41], [5.504, 9.739, 10.083], [6.934, 8.201, 4.189], [0.384, 8.817, 5.872], [5.112, 10.125, 4.187], [0.342, 8.486, 10.74], [7.253, 0.508, 4.874], [3.515, 1.624, 3.84], [9.716, 7.269, 3.774], [5.659, 8.806, 6.898], [2.868, 7.982, 7.552], [4.426, 4.009, 9.146], [3.061, 8.722, 10.539], [6.187, 7.419, 9.705], [0.434, 2.871, 7.649], [5.912, 6.714, 1.798], [10.771, 7.488, 8.301], [6.845, 0.042, 7.757], [10.68, 4.635, 2.814], [7.843, 5.624, 5.755]], "Ti": [[2.278, 9.536, 6.508], [4.964, 8.457, 3.478], [6.308, 4.971, 2.135], [2.87, 4.956, 9.626]], "Zr": [[3.296, 3.572, 3.639], [1.597, 1.445, 0.428], [6.935, 0.033, 2.855], [6.062, 5.325, 9.554], [6.575, 7.193, 5.934], [9.89, 9.178, 7.355], [4.595, 3.801, 7.1], [1.36, 4.173, 6.352], [4.687, 0.606, 10.709], [10.47, 3.408, 9.699], [1.733, 1.273, 7.96]]}}, "run_times": ["melt and quench on the learned potential PET-MAD-S 1.6 (with VASP's single points, to correct its pressure), 6 runs (99 to 102 atoms): 3,839 to 7,076 s each on 4 vCPUs (AMD EPYC, Intel Xeon).", "r²SCAN+rVV10 relaxation in VASP, 6 runs (99 to 102 atoms): 350 to 1,188 s each on 16 vCPUs (AMD EPYC, Intel Xeon).", "r²SCAN response to a field in VASP, 4 runs (99 to 102 atoms): 940 to 2,162 s each on 16 vCPUs (AMD EPYC, Intel Xeon).", "r²SCAN+rVV10 force constants in VASP, 4 runs (99 to 102 atoms): 641 to 1,168 s each on 16 vCPUs (AMD EPYC, Intel Xeon).", "r²SCAN+rVV10 elastic constants in VASP, 6 runs (99 to 102 atoms): 1,153 to 1,868 s each on 16 vCPUs (AMD EPYC, Intel Xeon).", "HSE06 levels in VASP, 4 runs (99 to 102 atoms): 186 to 313 s each on 16 vCPUs (AMD EPYC, Intel Xeon).", "r²SCAN optical spectrum in VASP, 4 runs (99 to 102 atoms): 614 to 1,248 s each on 16 vCPUs (AMD EPYC)."]}